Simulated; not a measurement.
{"formula": "Cu3SbSe4", "space_group": "I-42m", "property": "the elastic constants, and the bulk, shear and Young's moduli", "method": {"name": "small strains, starting from the crystal as relaxed in optB86b-vdW", "program": "VASP 6.6.1", "run_in": "optB86b-vdW", "as_run": ["VASP strained the relaxed crystal, in optB86b-vdW."], "in_general": "The cell is strained slightly along each independent direction, its atoms are relaxed, and the elastic constants are read from the stresses, in the ground state's own method and magnetic order. The moduli are Hill's means for a dense polycrystal at 0 K. They say how a perfect crystal gives at first, and nothing of when it yields or breaks. Our DFT code, VASP or ABINIT gives the forces and stresses, and our own scripts fit the constants to them. Outside our DFT code they also relax the atoms, and they correct VASP's stress for its cutoff."}, "notes": ["VASP strained the relaxed crystal, in optB86b-vdW."], "structure": {"cell": {"a": 5.69, "c": 11.321}, "sites": [["Cu", "2a", 0, 0, 0], ["Cu", "4d", 0, 0.5, 0.25], ["Sb", "2b", 0, 0, 0.5], ["Se", "8i", 0.2308, 0.2308, 0.135]], "relaxed_in": "optB86b-vdW", "starting_structure": "a measured one from the Crystallography Open Database"}, "values": {"bulk_modulus_in_GPa": 63, "shear_modulus_in_GPa": 19, "Young's_modulus_in_GPa": 52}, "notes_on_the_results": {"notes": ["Elastic constants in GPa (atoms relaxed under strains of about 2%, x along a and y in the plane of a and b): C₁₁ = 79.9, C₁₂ = 55.3, C₁₃ = 54.8, C₃₃ = 78.1, C₄₄ = 26.6, C₆₆ = 24.1.", "A polycrystal, by Hill's mean: bulk modulus 63.1 GPa, shear modulus 19.1 GPa, Young's modulus 51.9 GPa, Poisson's ratio 0.36."]}, "run_times": {"this_calculation": ["The learned potential PET-OMat, finite-difference Hessian to precondition DFT's relaxation, 4 runs (8 atoms): 8 to 9 s each on 4 vCPUs (Intel Xeon), summing to 34 s.", "VASP, optB86b-vdW relaxation in a fixed cell for the elastic constants, 4 runs (8 atoms, 12×12×12 k-mesh): from 18 min to 61 min (both of those: 3 steps) on 16 vCPUs, summing to 2.6 h.", "Together these used 42 vCPU-hours."]}}